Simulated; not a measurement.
{"formula": "ZrO2", "space_group": "Pbca", "property": "Bader charges", "method": {"name": "r²SCAN, with Bader's analysis of the density", "program": "our DFT code", "known_error": "In our tests on over 100 crystals, our DFT code's and VASP's mean charges of an element differed by 0.01 e in the median, and by about 0.3 e at most, in perchlorates, where our DFT code's match a calculation with all the electrons."}, "notes": ["A Bader charge is not an oxidation state: in a salt it's usually smaller, and in an alloy it also counts how the atoms share the space.", "Our own script averages the atoms' charges, and gives any maximum of the density on a bond between two like atoms of a non-metal or metalloid to those atoms.", "The remaining notes are on the crystal's structure and ground state.", "A crystal with this formula and space group has been made, but this one began from another, predicted structure, and needn't have the same arrangement of atoms.", "The gap in r²SCAN is typically 20 to 30% too narrow, by our tests."], "values": {"mean_charges_e": {"Zr": 2.7, "O": -1.35}, "mean_basin_volumes_Å3": {"Zr": 10.3, "O": 14.9}}, "structure": {"cell": {"a": 5.552, "b": 9.986, "c": 5.778}, "sites": [["Zr", "8c", 0.1481, 0.1298, 0.0931], ["O", "8c", 0.0241, 0.732, 0.124], ["O", "8c", 0.1701, 0.5148, 0.3448]], "relaxed_in": "r²SCAN", "starting_structure": "a calculated one from the Alexandria database"}, "ground_state": {"method": "r²SCAN", "program": "our DFT code", "energy_above_hull_meV_per_atom": 61, "magnetic_order": "none"}, "notes_on_the_results": {"notes": ["The remaining notes are on the crystal's structure and ground state.", "The crystal lies 61 meV per atom above another structure of this formula, a measured one (COD 2300296) in space group P2_1/c."]}, "run_times": {"this_property": ["Our DFT code, r²SCAN single point with Bader charges (24 atoms, 120 k-points): 32 s on 4 vCPUs (AMD EPYC)."]}}